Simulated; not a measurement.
{"formula": "Ca3Au3Ga2", "space_group": "Cmcm", "property": "plasma frequency and Fermi velocity", "method": {"name": "r²SCAN", "program": "The DFT code and BoltzTraP2 26.3.1", "known_error": "In our tests on 28 metals, its plasma frequencies missed the measured ones by 13% in the median and were mostly too high, most of all in the magnets Fe and FeSn, at 1.7 and 2.6 times the measured."}, "notes": ["BoltzTraP2 interpolated the bands from 5022 irreducible k-points. The sums over the Fermi surface are at 300 K, without spin–orbit coupling. The plasma frequency is Drude's, unscreened. All electrons are taken to have one mean free path λ, which isn't calculated. Correlations that make electrons heavier are left out."], "structure": {"cell": {"a": 4.521, "b": 10.759, "c": 14.893}, "sites": [["Ca", "4c", 0, 0.1211, 0.25], ["Ca", "8f", 0, 0.4126, 0.1042], ["Au", "4c", 0, 0.8257, 0.25], ["Au", "8f", 0, 0.119, 0.0447], ["Ga", "8f", 0, 0.2901, 0.5964]], "relaxed_in": "r²SCAN", "starting_structure": "a calculated one from the Alexandria database"}, "values": {"plasma_frequency_eV": 3.12, "rms_fermi_velocity_1e5_m_per_s": 4.1, "resistivity_times_mean_free_path_1e-16_ohm_m2": 22.7, "lowest_plasma_frequency_eV": 2.08, "highest_plasma_frequency_eV": 3.67, "resistivity_times_mean_free_path_along_best_axis_1e-16_ohm_m2": 16.2, "resistivity_times_mean_free_path_along_worst_axis_1e-16_ohm_m2": 41.3}, "ground_state": {"method": "r²SCAN", "program": "dft", "energy_above_hull_meV_per_atom": 39, "magnetic_order": "none"}, "notes_on_the_results": {"notes": ["The plasma frequency is 3.67 eV along a, 3.36 along c and 2.08 along b, with a root mean square of 3.12. On their own k-mesh, these sums have 0.50 states per eV and atom at the Fermi level.", "The resistivity times λ is 16.2 × 10⁻¹⁶ Ω m² along a, 21.6 along c and 41.3 along b, with a harmonic mean of 22.7."]}, "run_times": {"this_property": ["r²SCAN single point with band energies, 18 runs (16 atoms, 180 k-points): from 31 s (bands at 134 k-points) to 72 s (bands at 837 k-points) on 16 vCPUs, summing to 16 min.", "BoltzTraP2, band interpolation and Boltzmann transport, 5 runs (16 atoms, 10 bands): from 4 s (50 irreducible k-points) to 24 s (1,872 irreducible k-points) on 4 vCPUs (AMD EPYC), summing to 42 s.", "BoltzTraP2, band interpolation and Boltzmann transport (16 atoms, 10 bands, 5,022 irreducible k-points): 81 s on 32 vCPUs (Intel Xeon).", "Together these used 5.0 vCPU-hours."]}}